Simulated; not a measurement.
{"formula": "HfSe3", "space_group": "P2_1/m", "property": "spin–orbit splittings at the band edges", "method": {"name": "r²SCAN with spin–orbit coupling", "program": "dft", "known_error": "In our tests on 11 semiconductors with no atom heavier than tellurium, r²SCAN's split-off energies were typically 5% under the measured ones (in Carrier and Wei, arXiv:cond-mat/0403409), while its gaps are usually too narrow, and its spin splittings have had only one test against measurement (Sakano et al., arXiv:1205.3005)."}, "notes": ["The bands, and so the gap, were made self-consistent with spin–orbit coupling, with no atom moved.", "The crystal has an inversion, which with time reversal keeps every level twofold, so no band's spins are split.", "Coordinates of k are in the reciprocal axes of the conventional cell.", "The remaining notes are on the crystal's structure and ground state.", "With spin–orbit coupling a gap in r²SCAN+rVV10 is usually too narrow, so it needn't be nearer the real one than the gap without."], "caution": "The crystal's structure or ground state is in some doubt; see the notes after the results.", "structure": {"cell": {"a": 5.404, "b": 3.726, "c": 9.463, "beta": 97.66}, "sites": [["Hf", "2e", 0.2139, 0.25, 0.3435], ["Se", "2e", 0.047, 0.25, 0.8259], ["Se", "2e", 0.6118, 0.25, 0.8307], ["Se", "2e", 0.7372, 0.25, 0.4469]], "relaxed_in": "r²SCAN+rVV10", "starting_structure": "a calculated one from the Materials Project"}, "values": {"r²SCAN_gap_without_the_coupling_eV": 0.53, "r²SCAN_gap_with_the_coupling_eV": 0.42, "valence_top_at": "Γ", "conduction_bottom_at": "near k = (0.5, 0.08, 0)", "valence_spin_splitting_meV": 0, "valence_spin_splitting_coefficient_α_eV_Å": 0, "conduction_spin_splitting_meV": 0, "conduction_spin_splitting_coefficient_α_eV_Å": 0}, "measured": ["Measured: band gap 1.02 eV.", "Measured: optical gap 1.02 eV (ZrSe3 type, diffuse reflectance spectroscopy)."], "ground_state": {"method": "r²SCAN+rVV10", "program": "dft", "energy_above_hull_meV_per_atom": 0, "magnetic_order": "none"}, "notes_on_the_results": {"notes": ["Without the coupling, neither edge is a threefold level that lies clear of the other bands, so no split-off energy is given.", "The remaining notes are on the crystal's structure and ground state.", "At its size, the gap in r²SCAN+rVV10 is typically 20 to 40% too narrow, by our tests, and can be under half the real one."]}, "run_times": {"this_property": ["r²SCAN single point, 2 runs (8 atoms): 6 s (48 k-points) and 12 s (210 k-points) on 4 vCPUs (AMD EPYC).", "r²SCAN single point with band energies (8 atoms, 126 k-points, bands at 191 k-points): 15 s on 16 vCPUs (Intel Xeon).", "r²SCAN single point with band energies, 2 runs (8 atoms, 126 k-points): 10 s (bands at 19 k-points) and 12 s (bands at 24 k-points) on 4 vCPUs (AMD EPYC).", "r²SCAN+SOC single point with band energies (8 atoms, 80 k-points, with a search for the band edges): 5.7 min on 16 vCPUs (Intel Xeon).", "Together these used 98 vCPU-minutes."]}}